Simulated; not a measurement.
{"property": "capture of carriers at a defect's level", "host": "β-Ga₂O₃", "formula": "Ga2O3", "space_group": "C2/m", "defect": "Be on a site of Ga next to a vacancy of Ga", "symbol": "Be_Ga–v_Ga", "level": "(-1/-2)", "lies_on": "site 1 of Ga's 2 kinds (4 O at a mean 1.84 Å in the crystal) and site 1 of Ga's 2 kinds (4 O at a mean 1.84 Å in the crystal)", "method": "Every value is calculated by DFT, and not measured, in our plane-wave PAW DFT code. Each is under its method's name: the screened hybrid HSE06; DD-r²SCAN, which is r²SCAN with a share of 1/ε∞ = 0.265 of unscreened exact exchange; the middle-range hybrid HISS; or plain r²SCAN, whose gap is too narrow. The cell has 170 sites, on r²SCAN's lattice, with one mean-value k-point and smooth cutoffs centred on 510 eV (HSE06 and HISS) and 540 eV (DD-r²SCAN and r²SCAN). Each charge's start came from a search of many sites, shapes and spins in r²SCAN and HSE06, on an earlier build. HSE06 relaxed those starts. To find two states that a downhill path joins, one charge's structure is then given the other charge and relaxed. Each method relaxed both states at those spins, and followed each along the line through the minima, with closed shells kept unpolarised. Lower electronic states were searched for at both minima's structures, and not at the other points. The points take a looser SCF tolerance than the default, which moved a test's energy by under 0.2 meV. Where the carrier leaves its orbital on the defect, the difference of the two curves is extended as a straight line. Levels have Kumagai and Oba's correction (Phys. Rev. B 89, 195205), and count from that method's own band edges. The ions beyond the cell are added, as a second vibration that a point charge displaces, to the relaxation energies, Huang–Rhys factors, light, barriers and cross-sections. Cross-sections follow Alkauskas, Yan and Van de Walle (Phys. Rev. B 90, 075202), on each method's anharmonic curves. All take HSE06's electron–phonon coupling with the bands within 26 meV of the edge, uncorrected for the cell's charge, and a point charge's Sommerfeld factor at HSE06's harmonic mean mass. That analysis is by our own code. There is no spin–orbit coupling, dispersion term, vibrational entropy or narrowing of the gap by vibrations.", "lab_check": {"result": "This kind missed most of the marks that were set before it was compared with measurements. Only its levels passed. The figures are HSE06's, mostly for Si, Ge and GaN, and no gate oxide or silicon nitride was checked.", "levels": "Passed in HSE06 and DD-r²SCAN, and missed in the other two. 55 of 57 were found, and missed by 0.13 eV on average (10% of the gap), and by up to 0.67. DD-r²SCAN's missed by 0.13, HISS's by 0.18 and r²SCAN's by 0.28. Differences within a host missed by 0.14 eV, which is 90% of their mean size, though those over 0.2 eV had the right sign in 93% of pairs. The only three in oxides (Ga₂O₃ and ZnO) were all about 0.4 eV too shallow (34 to 71% of their depth). HSE06's gaps of GaN and AlN are 8% too narrow, and the other hybrids' 5 to 16% too wide. Oxides' gaps may be further off.", "relaxation_energies": "Missed. 20 were too large by 0.17 eV on average (53% of the measured mean), as an offset and not a factor, and the other hybrids' were larger still. In GaN about 0.07 eV of that comes from how the measured ones are defined. Changes within a host were good to 28%, and those over 0.1 eV had the right sign in 96% of pairs. Ten phonon energies were 37% too low, largely as they leave out the ions beyond the cell.", "light": "Missed. All 16 energies were too low, by 0.45 eV on average (17%; DD-r²SCAN's missed by 12% and HISS's by 11%) and by up to 1.3 in ZnO, though changes over 0.2 eV within a host all had the right sign. Ten widths in GaN were within 11% on average, but their order was unreliable.", "cross_sections": "Missed badly. 30 of 44 got a value. The 16 that release under three times their relaxation energy were off by a median factor of 10, and by up to 10⁵. The other 14 were off by a median factor of about 6,000, and by up to 10¹⁰ or more, nearly all too low, as were all 7 at attractive centres.", "barriers": "Missed. The cross-sections' own had a value for only 11, which missed by 0.02 eV on average, or as much as their size. Of the 16 classical barriers on the curves, 8 were under 0.1 eV, and the rest were 0.12 to 2.3 eV. So a high barrier or a small cross-section here doesn't show that the real capture is slow."}, "known_error": "A random sample, of 69 levels of 25 defects, was repeated in HSE06 in a cell about twice as large, at one k-point. In gaps over 2 eV the levels moved by 0.3% of the gap on average, the relaxation energies by 1.5% of their mean and the barriers by 5% of theirs. In narrower gaps those were 1.3%, 7% and 27%, the last mostly in a few cases. Cross-sections typically moved under twofold, but at worst by over 10⁵ (in Ge). By the later, fuller set of those repeats, about one in nine distances between the minima, and one in seven Huang–Rhys factors, moved by 10% or more. Searching 26 crossings in all coordinates changed their barriers by about 20% of their mean, and lowered 5 by over 0.1 eV. In a small cell, VASP's HSE06 repeated 172 sums of the two relaxation energies to 0.3% of their mean in the wider gaps, and to 0.5% in the narrower. In one more it ended in another electronic state, and was 55% higher. A barrier that rests on an extended curve is rough. Searching 61 defects again, with three times the random moves, found a lower state at 7 of their 183 stable charges (4%).", "definitions": "Q is the mass-weighted distance along the straight line from the higher charge's minimum (x = 0) to the lower's (x = 1). A charge's relaxation energy is its energy at the other's structure above its own minimum. Its phonon energy is from the cell's curvature along Q about that minimum, and its Huang–Rhys factor counts the phonons in its relaxation. A barrier on the curves is the least classical energy at which the two states meet, with the carrier at its band's edge. Tunnelling or a crossing off the line can make a real activation energy far lower, and a repulsive centre's field adds to it. Marcus's is (released − λ)²/4λ, for the mean relaxation energy λ, where the two are within twofold. A capture is inverted if it releases more than the final charge's relaxation energy. Light's energies are vertical ones, between the level and that band's edge. They're given where they lie in the gap and both charges keep the carrier on the defect, and don't show that it glows. A width is at half height, for a Gaussian. It takes one vibration along the line for all those in the cell, and so is narrower than they would give wherever soft and stiff ones both take part. A cross-section is for direct capture by many phonons alone, into one final structure, and is the coefficient over √(3kT/m), with the density-of-states mass. It leaves out capture through excited or hydrogen-like states, other vibrations, Auger capture and light, so a real one can be far larger. The carrier is taken to be in its band, though many oxides trap holes by themselves. A host's atom between the sites, with an empty site beside it, has sometimes just swung aside by about 1 Å, with its bonds whole. A small v is a vacancy.", "notes_with_values_in_HSE06_unless_they_name_another_method": ["In this host HSE06 traps a hole with no defect, about 0.24 eV from its band's edge. So a defect binds one only by as much as its level is deeper than that.", "Some of these results are doubtful; see the notes after them."], "band_gap_eV": {"HSE06": 4.21, "DD-r²SCAN": 5.54, "HISS": 5.39, "r²SCAN": 3.02}, "level_above_valence_band_eV": {"HSE06": 1.45, "DD-r²SCAN": 2.18, "HISS": 1.99, "r²SCAN": 0.73}, "distance_between_the_minima_u½Å": {"HSE06": 2.6, "DD-r²SCAN": 2.75, "HISS": 2.89, "r²SCAN": 2.2}, "longest_move_of_an_atom_Å": {"HSE06": 0.24, "DD-r²SCAN": 0.24, "HISS": 0.23, "r²SCAN": 0.2}, "part_of_each_relaxation_energy_from_ions_beyond_the_cell_eV": 0.3, "states": [{"charge": -1, "net_spin_μB": 1, "structure_in_HSE06": "One Be lies on a 4-fold site of Ga, with 4 O at 1.63 to 1.80 Å. One Ga lies between the sites, with 6 O at 1.89 to 2.05 Å. A 4-fold site of Ga is empty, 3.61 Å from the Be and 1.83 Å from the Ga. A 4-fold site of Ga is empty, 5.83 Å from the Be and 1.79 Å from the Ga. The two empty sites are 3.61 Å apart. Those two atoms are 4.50 Å apart.", "relaxation_is_a_rough_one_from_an_extended_curve_in": "r²SCAN", "relaxation_energy_eV": {"HSE06": 1.0, "DD-r²SCAN": 1.26, "HISS": 1.36, "r²SCAN": 0.54}, "phonon_energy_meV": {"HSE06": 34, "DD-r²SCAN": 34, "HISS": 33, "r²SCAN": 28}, "Huang_Rhys_factor": {"HSE06": 24.0, "DD-r²SCAN": 32.0, "HISS": 36.0, "r²SCAN": 12.0}}, {"charge": -2, "net_spin_μB": 2, "structure_in_HSE06": "One Be lies on a 4-fold site of Ga, with 4 O at 1.63 to 1.79 Å. One Ga lies between the sites, with 6 O at 1.96 to 2.05 Å. A 4-fold site of Ga is empty, 3.62 Å from the Be and 1.81 Å from the Ga. A 4-fold site of Ga is empty, 5.84 Å from the Be and 1.80 Å from the Ga. The two empty sites are 3.61 Å apart. Those two atoms are 4.50 Å apart.", "relaxation_energy_eV": {"HSE06": 1.46, "DD-r²SCAN": 1.56, "HISS": 1.63, "r²SCAN": 0.94}, "phonon_energy_meV": {"HSE06": 38, "DD-r²SCAN": 39, "HISS": 38, "r²SCAN": 36}, "Huang_Rhys_factor": {"HSE06": 35.0, "DD-r²SCAN": 37.0, "HISS": 38.0, "r²SCAN": 22.0}}], "electron_capture": {"reaction": "Be_Ga–v_Ga(-1) + e⁻ → Be_Ga–v_Ga(-2)", "centre": "repulsive", "energy_released_eV": {"HSE06": 2.76, "DD-r²SCAN": 3.36, "HISS": 3.4, "r²SCAN": 2.29}, "barrier_rests_on_an_extended_curve_in": "HSE06, DD-r²SCAN, HISS and r²SCAN", "barrier_on_the_curves_eV": {"r²SCAN": "0.3 to 0.5, by whether the extension is straight or follows the carrier's eigenvalue, whose 0.3 is usually the nearer"}, "Marcus's_barrier_eV": {"HSE06": 0.47, "DD-r²SCAN": 0.67, "HISS": 0.6, "r²SCAN": 0.81}, "emitted_light_eV": {"HSE06": 1.29, "DD-r²SCAN": 1.79, "HISS": 1.77, "r²SCAN": 1.35}, "its_width_at_0_K_eV": {"HSE06": 0.61, "DD-r²SCAN": 0.63, "HISS": 0.63, "r²SCAN": 0.49}, "absorbed_light_that_frees_the_carrier_eV": {"HSE06": 3.76, "DD-r²SCAN": 4.61, "HISS": 4.76}, "direct_multiphonon_cross_section_at_300_K_cm²": {"HSE06": 4.2e-22, "DD-r²SCAN": 2.6e-24, "HISS": 6.6e-24}, "its_range_among_the_hybrids_in_decades": 2.2, "in_HSE06": {"coupling_eV_per_u½Å": 0.0054, "coupling_taken_at": "Be_Ga–v_Ga(-1)", "Sommerfeld_factor_at_300_K": 0.029, "coefficient_at_300_K_cm³_per_s": 9.4e-15, "cross_section_cm²": {"150 K": 2.4e-23, "450 K": 3e-21}, "its_activation_energy_near_300_K_eV": 0.12}}, "hole_capture": {"reaction": "Be_Ga–v_Ga(-2) + h⁺ → Be_Ga–v_Ga(-1)", "centre": "attractive", "energy_released_eV": {"HSE06": 1.45, "DD-r²SCAN": 2.18, "HISS": 1.99, "r²SCAN": 0.73}, "barrier_rests_on_an_extended_curve_in": "HSE06, DD-r²SCAN, HISS and r²SCAN", "barrier_on_the_curves_eV": {"HSE06": 0.04, "DD-r²SCAN": "0.2 to 0.3, by where the extension begins", "r²SCAN": 0.02}, "Marcus's_barrier_eV": {"HSE06": 0.01, "DD-r²SCAN": 0.11, "HISS": 0.04, "r²SCAN": 0.0}, "emitted_light_eV": {"HSE06": 0.45, "DD-r²SCAN": 0.93, "HISS": 0.63}, "its_width_at_0_K_eV": {"DD-r²SCAN": 0.48}, "absorbed_light_that_frees_the_carrier_eV": {"HSE06": 2.92, "DD-r²SCAN": 3.75, "HISS": 3.62, "r²SCAN": 1.68}, "doubts_on_the_cross_section": "A value over 1.1e-14 cm² passes what s-wave scattering allows at 300 K, so it only shows that the capture is very fast.", "direct_multiphonon_cross_section_at_300_K_cm²": {"HSE06": 2.5e-13, "HISS": 4.9e-14, "r²SCAN": 3.4e-13}, "its_range_among_the_hybrids_in_decades": 0.7, "in_HSE06": {"coupling_eV_per_u½Å": 0.018, "coupling_taken_at": "Be_Ga–v_Ga(-1)", "Sommerfeld_factor_at_300_K": 56.0, "coefficient_at_300_K_cm³_per_s": 1.5e-06, "cross_section_cm²": {"150 K": 4.2e-13, "450 K": 1.9e-13}, "its_activation_energy_near_300_K_eV": -0.02}}, "agreement_between_methods": {"the_level_lies": {"in the gap's lower half": "HSE06, DD-r²SCAN, HISS and r²SCAN"}, "the_lower_barrier_on_the_curves_is": {"the hole's": "HSE06 and HISS"}, "the_electron's_capture_is": {"inverted": "HSE06, DD-r²SCAN, HISS and r²SCAN"}, "the_hole's_capture_is": {"inverted": "HSE06, DD-r²SCAN, HISS and r²SCAN"}, "range_of_λ_among_the_hybrids_as_percent_of_its_mean": 19}, "atoms_in_HSE06": {"orbital_that_takes_the_carrier": "By Löwdin's projections at x = 0.5 and one k-point, which can make like atoms differ, it has 48% on O7 (mostly p) and 37% on O8 (mostly p), and 1% on the half of the atoms that is furthest from the defect.", "bonds_and_near_distances_that_change_most_Å_from_-1_to_-2": ["O7–O8 2.30 → 2.70", "O10–O8 3.199 → 3.064", "Ga3–O7 2.040 → 1.912", "O6–O8 2.966 → 2.856", "O12–O8 2.913 → 3.018", "Ga2–O8 2.005 → 1.913", "Ga3–O13 2.277 → 2.353", "O6–Ga1 1.900 → 1.974", "O5–Ga1 1.893 → 1.958", "O7–Ga1 2.023 → 1.962"], "shortest_distances_between_a_vacancy's_neighbours_Å": ["O–O 2.95 → 2.86 (3.04 in the perfect crystal)", "O–O 2.97 → 2.86 (3.04 in the perfect crystal)", "O–O 2.90 → 2.98 (2.96 in the perfect crystal)", "O–O 2.91 → 3.02 (2.96 in the perfect crystal)", "O–O 2.99 → 2.98 (2.96 in the perfect crystal)", "O–O 3.03 → 3.02 (2.96 in the perfect crystal)"], "columns": "atom | place at x = 0, in Å from the defect's middle | move to x = 1, in Å | moments at x = 0 and 1, in μB | Bader charges likewise", "nearest_atoms": ["Be1 | -1.52 -0.05 3.01 | -0.01 0.00 0.00 | 0.00 0.00 | 1.76 1.76", "Ga1 | 0.49 0.11 -1.01 | 0.00 -0.15 0.01 | 0.00 0.00 | 2.06 2.06", "O1 | -2.06 -0.06 1.47 | -0.05 0.03 0.03 | -0.01 0.00 | -1.45 -1.46", "O2 | -0.62 -1.41 3.24 | -0.03 0.00 0.03 | 0.00 0.01 | -1.43 -1.43", "O3 | -0.64 1.33 3.27 | 0.00 0.00 0.00 | 0.01 0.01 | -1.43 -1.43", "O4 | -2.84 -0.04 4.23 | -0.01 0.01 0.01 | 0.00 0.00 | -1.43 -1.43", "O5 | 0.16 1.41 0.33 | 0.01 -0.02 -0.02 | 0.01 0.01 | -1.33 -1.33", "O6 | 0.86 1.42 -2.34 | 0.00 -0.02 0.03 | 0.01 0.01 | -1.33 -1.33", "O7 | 0.23 -1.53 0.14 | -0.06 0.07 0.16 | -0.53 0.01 | -1.00 -1.33", "O8 | 0.79 -1.53 -2.09 | 0.07 0.08 -0.22 | -0.40 0.01 | -1.09 -1.33", "O9 | 1.72 -0.04 2.49 | 0.03 0.00 0.02 | 0.88 0.87 | -0.72 -0.73", "O10 | -0.68 -0.03 -4.50 | -0.03 0.00 -0.02 | 0.88 0.87 | -0.73 -0.73", "O11 | 2.52 -0.02 -0.80 | 0.02 -0.01 0.00 | 0.00 0.00 | -1.35 -1.36", "O12 | -1.51 -0.03 -1.12 | -0.01 0.00 0.00 | 0.00 0.00 | -1.35 -1.36", "Ga2 | 2.80 -1.53 -2.06 | -0.04 0.01 -0.05 | 0.00 0.00 | 2.03 2.02", "Ga3 | -1.81 -1.48 0.21 | 0.06 0.01 0.06 | -0.01 0.00 | 2.02 2.02", "O13 | -1.57 -3.11 -1.36 | 0.03 -0.01 -0.02 | 0.00 0.00 | -1.34 -1.35"]}, "curves_in_HSE06": {"columns": "x | Q in u½Å | the cell's energy in eV above its own minimum, of Be_Ga–v_Ga(-1) | of Be_Ga–v_Ga(-2). Brackets mark a point that the curve leaves out, as one charge's electrons are changing their state there or before it, and a dash one that wasn't obtained.", "points": ["-1.45 | -3.78 | (2.274) | (4.579)", "-1.11 | -2.88 | 1.428 | (3.284)", "-0.76 | -1.97 | 0.625 | (2.423)", "-0.39 | -1.03 | 0.159 | (1.876)", "0.00 | 0.00 | 0.000 | 1.168", "0.25 | 0.65 | 0.057 | 0.662", "0.50 | 1.30 | 0.219 | 0.293", "0.75 | 1.95 | 0.461 | 0.073", "1.00 | 2.60 | (0.706) | 0.000", "1.35 | 3.51 | (0.898) | 0.137", "1.73 | 4.49 | – | 0.597", "2.11 | 5.50 | – | 1.398", "2.52 | 6.57 | – | 2.598"]}, "host_crystal": {"primitive_cell_Å": ["0.0000 3.0398 0.0000", "-1.3888 0.0000 5.6410", "6.1283 -1.5199 0.0022"], "supercell_matrix": [[-2, -2, -1], [-4, 1, 0], [1, -1, -2]], "nearest_image_Å": 12.6, "means_over_directions_in_r²SCAN": {"optical_permittivity": 3.78, "static_permittivity": 11.0, "mean_longitudinal_optical_phonon_meV": 80}, "masses_of_one_band_and_valley_in_HSE06": {"electron": {"density_of_states": 0.27, "harmonic_mean": 0.27}, "hole": {"density_of_states": 3.7, "harmonic_mean": 3.6}}}, "notes_on_the_results": {"notes_with_values_in_HSE06_unless_they_name_another_method": ["This Be_Ga–v_Ga(-1) lies 0.22 eV above the lowest that was found at that charge, which lies on site 1 of Ga's 2 kinds (4 O at a mean 1.84 Å in the crystal) and site 2 of Ga's 2 kinds (6 O at a mean 2.00 Å in the crystal). The level between the two charges' lowest states, which needs a change of site, is at 1.67 eV from the valence band's edge.", "Be_Ga–v_Ga(-1) is never the lowest charge (a negative U), by at least 0.03 eV: 0 and -2 are equal at 1.70 eV from the valence band's edge, though their lowest states and its own aren't all on one kind of site.", "Be_Ga–v_Ga(-1) has opposed moments, and may be a broken-symmetry stand-in for its true spin state.", "In the search for starts this pair at -2 lay above its separated parts at every Fermi level, so there it isn't bound, and would last only while they can't move.", "In HSE06, DD-r²SCAN, HISS and r²SCAN Be_Ga–v_Ga(-2) changes its electronic state on the way to the conduction band, probably as its remaining hole hops to the carrier's atom. Its curve is extended from before that change.", "In HSE06 the carrier changes its orbital on the defect between the minima. The curves keep to one orbital, so barriers beyond that change are less sure."]}, "run_times": ["HSE06 relaxation and search for lower electronic states in our DFT code, 4 runs (169 atoms): 26 to 43 s each on one H100.", "HSE06 in our DFT code: both charges' relaxations, the points of both curves, and the searches for lower electronic states (169 atoms): 327 s on one H100.", "HSE06 relaxation of the perfect supercell, and band edges in the primitive cell, in our DFT code (170 atoms): 19 s on one H200.", "HSE06 electron–phonon couplings with the band edges in our DFT code (169 atoms): 238 s on one H100.", "DD-r²SCAN in our DFT code: both charges' relaxations, the points of both curves, and the searches for lower electronic states (169 atoms): 395 s on one H100.", "DD-r²SCAN relaxation of the perfect supercell, and band edges in the primitive cell, in our DFT code (170 atoms): 17 s on one H200.", "HISS in our DFT code: both charges' relaxations, the points of both curves, and the searches for lower electronic states (169 atoms): 376 s on one H100.", "HISS relaxation of the perfect supercell, and band edges in the primitive cell, in our DFT code (170 atoms): 51 s on one H200.", "r²SCAN in our DFT code: both charges' relaxations, the points of both curves, and the searches for lower electronic states (169 atoms): 1,928 s on 32 vCPUs (AMD EPYC 9755).", "r²SCAN relaxation of the perfect supercell, and band edges in the primitive cell, in our DFT code (170 atoms): 20 s on 32 vCPUs (AMD EPYC)."]}